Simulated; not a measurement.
{"formula": "CaCu2S2", "space_group": "P-3m1", "property": "surface energy and band edges", "of": {"face": "(1 0 -1 1)", "termination": "Cu, with S at 0.65 Å beneath it as cut"}, "method": {"name": "r²SCAN on a slab, with HSE06 for the band edges that are marked so", "program": "dft", "known_error": "In our tests on ten faces, ionisation energies were on average 0.4 eV off in HSE06 and 0.8 in r²SCAN, and up to 1.1 and 1.7 too low (MgO), and seven faces' affinities 0.3 and 0.4 eV off on average, and up to 0.9 and 1.2; the surface energy is untested."}, "notes": ["The cut breaks 7.0 Ca–S (2.81 Å), 7.0 Cu–S (2.37 Å) and 3.5 Cu–Cu (2.78 Å) bonds per nm², for the two new faces together.", "The Cu–Cu pairs were taken for bonds by their distances alone. Here those atoms are at most weakly bonded to each other, so those pairs are better read as contacts.", "The slab is bare and stoichiometric. A learned potential (PET-OMat) chose its cut and starting positions, from which r²SCAN relaxed it, with its middle held. A reconstruction may have been missed.", "The remaining notes are on the crystal's structure and ground state.", "r²SCAN puts Cu's and Ag's filled d levels too high, so such a compound's gap is typically 0.6 to 1.1 eV too narrow, and can close."], "caution": "The crystal's structure or ground state is in some doubt; see the notes after the results.", "structure": {"cell": {"a": 3.894, "c": 6.506}, "sites": [["Ca", "1a", 0, 0, 0], ["Cu", "2d", "1/3", "2/3", 0.3744], ["S", "2d", "1/3", "2/3", 0.7412]], "relaxed_in": "r²SCAN", "starting_structure": "a measured one from the Crystallography Open Database", "slab": {"atoms": 35, "thickness_A": 21.0, "surface_cell": {"a": 3.89, "b": 7.58, "gamma": 75.1}}}, "values": {"surface_energy_J_per_m2": 0.37, "ionisation_energy_eV": 3.96, "electron_affinity_eV": 2.33, "ionisation_energy_hse06_eV": 4.52, "electron_affinity_hse06_eV": 2.1, "gap_at_face_eV": 1.62, "tensile_surface_stress_averaged_over_directions_N_per_m": 0.4, "outer_atoms_move_out_from_slab_middle_A": {"Cu": -0.71}}, "ground_state": {"method": "r²SCAN", "program": "dft", "energy_above_hull_meV_per_atom": 17, "magnetic_order": "none"}, "notes_on_the_results": {"notes": ["The remaining notes are on the crystal's structure and ground state.", "Only estimates put some other structures of this formula higher, so one may still be lower. They rest partly on a stored DFT result in the DFT code's r²SCAN+rVV10, shifted by a fit to the scale of the DFT code's r²SCAN, and partly on a structure that a learned potential relaxed, and DFT didn't."]}, "run_times": {"this_property": ["The learned potential PET-OMat, first guess at the structure, which DFT may not use (5 atoms): 12 s on 4 vCPUs (AMD EPYC).", "The learned potential PET-OMat, screening and relaxations of candidate slabs, 3 runs (at most 128 atoms): from 17 s (1 face) to 2.5 min (12 faces) on 16 vCPUs (AMD EPYC), summing to 3.4 min.", "r²SCAN relaxation in a fixed cell, 4 runs (cell with vacuum): from 18 s (30 atoms, 10 k-points, 4 steps) to 33 s (45 atoms, 10 k-points, 3 steps) on 16 vCPUs (AMD EPYC), summing to 94 s.", "r²SCAN relaxation in a fixed cell, 2 runs (25 k-points, cell with vacuum): 10 s (10 atoms, 4 steps) and 12 s (15 atoms, 2 steps) on 4 vCPUs (AMD EPYC).", "r²SCAN single point, 9 runs: from 7 s (5 atoms, 144 k-points) to 37 s (25 atoms, 18 k-points, cell with vacuum) on 4 vCPUs (AMD EPYC), summing to 2.4 min.", "r²SCAN single point, 3 runs (18 k-points, cell with vacuum): from 19 s (30 atoms) to 37 s (45 atoms) on 16 vCPUs (AMD EPYC), summing to 79 s.", "r²SCAN single point with band energies, 2 runs (18 k-points, cell with vacuum): 55 s (45 atoms, bands at 21 k-points) and 72 s (35 atoms, bands at 32 k-points) on 16 vCPUs (AMD EPYC).", "r²SCAN single point with band energies, 3 runs: from 5 s (5 atoms, 144 k-points, bands at 1 k-point) to 18 s (15 atoms, 36 k-points, bands at 16 k-points, cell with vacuum) on 4 vCPUs (AMD EPYC), summing to 28 s.", "HSE06 single point with band energies (5 atoms, 144 k-points, bands at 2 k-points): 9 s on 16 vCPUs (AMD EPYC).", "HSE06 single point, 3 runs (cell with vacuum): from 24 s (10 atoms, 16 k-points) to 10 min (30 atoms, 8 k-points) on 16 vCPUs (AMD EPYC), summing to 18 min.", "Together these used 7.2 vCPU-hours.", "These runs were for 3 cuts of its faces together."]}}